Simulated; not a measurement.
{"formula": "Li2WO3(TeO3)", "space_group": "P2_1/c", "property": "relaxed structure and ground state", "method": {"name": "BLYP", "program": "dft", "in_general": "The crystal is relaxed with density functional theory in a plane-wave PAW code, using BLYP, a GGA functional, with spin. DFT starts from a learned potential's guess (PET-MAD or PET-OMat) where that lies near the starting structure, and from the starting structure too where the guess goes far. A few collinear magnetic orders are tried wherever a moment survives, and the relaxation keeps the starting symmetry unless such an order lowers it. All this is at 0 K, for perfectly ordered crystals, without zero-point energy, spin–orbit coupling, a Hubbard U or long-range dispersion forces."}, "structure": {"cell": {"a": 5.497, "b": 13.625, "c": 8.675, "beta": 124.66}, "sites": [["Li", "4e", 0.0384, 0.059, 0.2426], ["Li", "4e", 0.2715, 0.133, 0.0217], ["W", "4e", 0.475, 0.0927, 0.7535], ["Te", "4e", 0.1782, 0.7133, 0.9289], ["O", "4e", 0.1769, 0.058, 0.7754], ["O", "4e", 0.1997, 0.6912, 0.7097], ["O", "4e", 0.2275, 0.2475, 0.695], ["O", "4e", 0.305, 0.0167, 0.1683], ["O", "4e", 0.3009, 0.0899, 0.5072], ["O", "4e", 0.3191, 0.6526, 0.4595]], "relaxed_in": "BLYP", "starting_structure": "a measured one from the Crystallography Open Database", "before_relaxation": {"space_group": "P2_1/c", "cell": {"a": 5.395, "b": 12.944, "c": 8.527, "beta": 124.87}, "sites": [["Li", "4e", 0.043, 0.068, 0.2361], ["Li", "4e", 0.265, 0.146, 0.0212], ["W", "4e", 0.4721, 0.0929, 0.7549], ["Te", "4e", 0.1828, 0.7042, 0.9321], ["O", "4e", 0.1566, 0.0557, 0.7604], ["O", "4e", 0.1961, 0.6929, 0.7114], ["O", "4e", 0.2197, 0.2482, 0.6932], ["O", "4e", 0.3086, 0.0201, 0.1636], ["O", "4e", 0.3123, 0.0929, 0.5081], ["O", "4e", 0.331, 0.6574, 0.4691]]}}, "values": {"volume_Å3_per_atom": 13.36, "density_g_per_cm3": 5.24, "formation_energy_eV_per_atom": -1.983, "band_gap_eV": 3.62, "least_direct_gap_eV": 3.63, "magnetic_order": "none"}, "measured": ["Measured at 293 K: a = 5.395 Å, b = 12.944 Å, c = 8.527 Å and β = 124.87° (Nguyen and Halasyamani, Inorganic Chemistry, 2012; COD 4330276). The relaxed volume is 9.4% larger. In the measured cell, the relaxed fractional coordinates put every atom within 0.18 Å of its measured place."], "notes_on_the_results": {"notes": ["Relaxed Li₂WO₃(TeO₃): space group P2_1/c, 40 atoms in the primitive cell, 13.36 Å³ per atom, 5.24 g/cm³", "Neighbours: Li1 has 4 O (2 at 1.94, 1 at 1.99 and 1 at 2.15 Å) [LiO₄, with angles of 101 to 124°]. Li2 has 5 O at 1.97 to 2.34 Å. W has 6 O (3 at 1.78 to 1.82 and 3 at 2.11 to 2.40 Å) [WO₆ octahedron, uneven bonds, angles 75 to 103°]. Te has 3 O (1 at 1.90, 1 at 1.94 and 1 at 1.99 Å) [TeO₃ trigonal pyramid]. O1 and O4 have 1 W at 1.79 to 1.82 Å and 2 Li at 1.94 to 2.15 Å. O2 has 1 Te at 1.99 Å, 1 W at 2.11 Å and 1 Li at 2.34 Å. O3 has 1 Te at 1.90 Å, 1 Li at 2.32 Å and 1 W at 2.40 Å. O5 has 1 W at 1.78 Å and 1 Li at 1.94 Å. O6 has 1 Te at 1.94 Å, 2 Li at 2.15 and 2.18 Å and 1 W at 2.22 Å. The shortest Li–Li distance is 3.02 Å and Li–W 3.15 Å.", "Formation energy: −1.983 eV per atom, from bcc Li (space group Im-3m), bcc W (space group Im-3m), trigonal Te (space group P3_121) and O₂ molecules.", "Magnetism: no moments survive from a start with parallel spins.", "Band gap (BLYP): 3.62 eV, indirect, from Γ to a point near k = (0.03, 0, −0.28). At their nearest, the two edges' k-points lie 0.23 Å⁻¹ apart. The least direct gap is 3.63 eV, at Γ. Here k is in the reciprocal axes of the conventional cell."]}, "run_times": {"this_calculation": ["The learned potential PET-MAD, first guess at the structure, which DFT may not use (40 atoms): 13 s on 4 vCPUs (Intel Xeon).", "BLYP single point (40 atoms, 20 k-points, spin-polarised): 58 s on 4 vCPUs (Intel Xeon).", "BLYP single point (40 atoms, 80 k-points): 10 s on 16 vCPUs (AMD EPYC).", "BLYP relaxation (40 atoms, 20 k-points, 12 steps): 15 s on 16 vCPUs (AMD EPYC).", "BLYP single point with band energies, 3 runs (40 atoms, 20 k-points): from 7 s (bands at 10 k-points) to 14 s (bands at 56 k-points) on 16 vCPUs, summing to 34 s.", "Together these used 20 vCPU-minutes."]}}